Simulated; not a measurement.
{"formula": "PtTe5", "space_group": "C2/m", "property": "Bader charges", "method": {"name": "r²SCAN+rVV10, with Bader's analysis of the density", "program": "our DFT code", "known_error": "In our tests on over 100 crystals, our DFT code's and VASP's mean charges of an element differed by 0.01 e in the median, and by about 0.3 e at most, in perchlorates, where our DFT code's match a calculation with all the electrons."}, "notes": ["Sites are numbered by element in the order of the structure's list, and are given only where an element's atoms differ by 0.05 e or more.", "A Bader charge is not an oxidation state: in a salt it's usually smaller, and in an alloy it also counts how the atoms share the space.", "Our own script averages the atoms' charges, and gives any maximum of the density on a bond between two like atoms of a non-metal or metalloid to those atoms.", "Electrons between the atoms, as in an electride, count as an atom's unless the density has a maximum there.", "The values leave out spin–orbit coupling."], "caution": "The crystal's structure or ground state is in some doubt; see the notes after the results.", "structure": {"cell": {"a": 12.683, "b": 4.068, "c": 7.829, "beta": 121.25}, "sites": [["Pt", "2a", 0, 0, 0], ["Te", "2d", 0, 0.5, 0.5], ["Te", "4i", 0.1614, 0, 0.8579], ["Te", "4i", 0.374, 0, 0.7456]], "relaxed_in": "r²SCAN+rVV10", "starting_structure": "a calculated one from the Alexandria database"}, "values": {"mean_charges_e": {"Pt": -0.41, "Te": 0.08}, "charges_of_unlike_sites_e": {"Te1": -0.07, "Te2": 0.15, "Te3": 0.09}, "mean_basin_volumes_Å3": {"Pt": 21.5, "Te": 30.2}}, "ground_state": {"method": "r²SCAN+rVV10", "program": "our DFT code", "energy_above_hull_meV_per_atom": 66, "magnetic_order": "none"}, "notes_on_the_results": {"notes": ["The remaining notes are on the crystal's structure and ground state.", "Another structure of this formula, one from Alexandria in space group P2/m, lies 28 meV per atom below the crystal."]}, "run_times": {"this_property": ["Our DFT code, r²SCAN+rVV10 single point with Bader charges (6 atoms, 540 k-points): 16 s on 16 vCPUs (AMD EPYC)."]}}